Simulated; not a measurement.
{"formula": "CdSb", "space_group": "Pbca", "property": "effective masses", "method": {"name": "r²SCAN+rVV10 without spin–orbit coupling or phonons, as the bare bands' conductivity masses, averaged over each edge's carriers at 300 K", "program": "The DFT code and BoltzTraP2 26.3.1", "known_error": "In our tests against HSE06 with spin–orbit coupling, r²SCAN's mean masses were 8% off for the electrons of 12 semiconductors and 13% off for the holes of nine, which were mostly too light."}, "notes": ["A carrier's mass is the harmonic mean over directions.", "The distance to the next band is the least at one k-point, among the states within 0.1 eV of the edge.", "Spin–orbit coupling on its heavy atoms can change the masses markedly.", "Coordinates of k are in the reciprocal axes of the conventional cell."], "caution": "The crystal's structure or ground state is in some doubt; see the notes after the results.", "structure": {"cell": {"a": 6.496, "b": 8.281, "c": 8.575}, "sites": [["Cd", "8c", 0.0454, 0.1203, 0.1331], ["Sb", "8c", 0.1395, 0.5741, 0.8965]], "relaxed_in": "r²SCAN+rVV10", "starting_structure": "a measured one from the Crystallography Open Database"}, "values": {"electron_mass_mₑ": 0.16, "electron_masses_by_direction_mₑ": {"along c": 0.15, "along b": 0.16, "along a": 0.18}, "electron_density_of_states_mass_mₑ": 0.65, "effective_density_of_conduction_states_at_300_K_per_cm3": 1.3e+19, "conduction_bottom_at": "near k = (0.28, 0.23, 0.13)", "distance_to_the_next_conduction_band_eV": 0.28, "hole_mass_mₑ": 0.23, "hole_masses_by_direction_mₑ": {"along c": 0.13, "along a": 0.3, "along b": 0.56}, "hole_density_of_states_mass_mₑ": 0.44, "effective_density_of_valence_states_at_300_K_per_cm3": 7.4e+18, "valence_top_at": "near k = (0.43, 0, 0)", "distance_to_the_next_valence_band_eV": 0.0}, "measured": ["Measured: electron mass 0.15 m_e (density-of-states).", "Measured: electron mass 0.15 m_e.", "Measured: hole mass 0.1 m_e (300 K)."], "ground_state": {"method": "r²SCAN+rVV10", "program": "dft", "energy_above_hull_meV_per_atom": 0, "magnetic_order": "none"}, "notes_on_the_results": {"notes": ["The remaining notes are on the crystal's structure and ground state.", "In r²SCAN+rVV10, a gap as narrow as this crystal's is often half the real one, or less."]}, "run_times": {"this_property": ["r²SCAN+rVV10 single point with band energies, 6 runs (16 atoms, 54 k-points): from 11 s (bands at 30 k-points) to 49 s (bands at 320 k-points) on 16 vCPUs (AMD EPYC), summing to 3.2 min.", "r²SCAN+rVV10 single point with band energies (16 atoms, 54 k-points, bands at 2 k-points): 20 s on 4 vCPUs (AMD EPYC).", "BoltzTraP2, band interpolation and Boltzmann transport (16 atoms, 4 bands, 645 irreducible k-points): 12 s on 4 vCPUs (AMD EPYC).", "Together these used 53 vCPU-minutes."]}}